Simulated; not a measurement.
{"formula": "MnCoAs2", "space_group": "Pmc2_1", "property": "band gap", "method": {"name": "HSE06, without phonons or spin–orbit coupling", "program": "dft", "known_error": "In our tests HSE06 closed several narrow gaps, of up to 0.3 eV, and an optical one of 0.75 eV. A zero can also be false where the real crystal has a lower symmetry."}, "notes": ["The run keeps the crystal's symmetry, so it could miss a gap that needs orbitals or charges to order.", "The remaining notes are on the crystal's structure and ground state.", "r²SCAN puts the magnetic metals Cr, Fe and Co too low in energy beside many of their compounds, so one that has been made can seem unstable, most of all where that element is among its competing phases.", "r²SCAN can give a metal moments that are too large, or that the real one lacks, and can choose the wrong order."], "caution": "Some of these results are doubtful; see the notes after them.", "values": {"band_gap_eV": 0.0}, "structure": {"cell": {"a": 3.57, "b": 6.181, "c": 5.337}, "sites": [["Mn", "2a", 0, 0.0363, 0], ["Co", "2b", 0.5, 0.4706, 0.0101], ["As", "2a", 0, 0.3471, 0.2889], ["As", "2b", 0.5, 0.1833, 0.7165]], "relaxed_in": "r²SCAN", "starting_structure": "a calculated one from the Open Quantum Materials Database"}, "ground_state": {"method": "r²SCAN", "program": "dft", "energy_above_hull_meV_per_atom": 83, "band_gap_eV": 0.0, "magnetic_order": "antiferromagnetic"}, "notes_on_the_results": {"notes": ["The moments change markedly in HSE06: one on Co is 1.68 μB, against 0.69 μB in r²SCAN.", "In a metal a hybrid usually overstates the moments of d electrons, so the larger moment needn't be the right one."]}, "run_times": {"this_property": ["HSE06 single point with band energies (16 atoms, 72 k-points, bands at 10 k-points, spin-polarised): 48 min on 16 vCPUs (AMD EPYC).", "HSE06 single point (16 atoms, 72 k-points, spin-polarised): 23 min on 16 vCPUs (AMD EPYC).", "Together these used 19 vCPU-hours."]}}